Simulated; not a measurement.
{"formula": "PaCl4", "space_group": "I4_1/amd", "property": "pair of antisites", "of": {"defect": "Cl and Pa on each other's sites", "charge": 0}, "method": {"name": "r²SCAN+rVV10 supercell, relaxed in a fixed cell", "program": "dft", "known_error": "It wasn't checked against measurement; in our tests larger cells changed it by up to 0.52 eV, and may change it by more where the two atoms aren't neighbours or leave their sites."}, "notes": ["Only the neutral defect was calculated, though in a crystal with a gap a charged one may cost less.", "The values leave out spin–orbit coupling.", "The remaining notes are on the crystal's structure and ground state.", "Few compounds of Pa have been made, so a missing competing phase is likelier than usual.", "A partly filled 5f shell has several states in r²SCAN, and a calculation can end in one that is up to 0.1 eV per atom above the lowest, with another gap and another ranking of the magnetic orders.", "r²SCAN puts the filled 5f levels of protactinium too high and the empty ones too low, so the real gap may be much wider than r²SCAN's, as it was by 1.5 to 2 eV in our tests of three dioxides.", "With spin–orbit coupling a gap in r²SCAN+rVV10 is usually too narrow, so it needn't be nearer the real one than the gap without.", "r²SCAN+rVV10 can choose the wrong magnetic order, or give one to a crystal that really has none."], "caution": "The crystal's structure or ground state is in some doubt; see the notes after the results.", "structure": {"origin_choice": 2, "cell": {"a": 8.384, "c": 7.481}, "sites": [["Pa", "4a", 0, 0.75, 0.125], ["Cl", "16h", 0, 0.0619, 0.2009]], "relaxed_in": "r²SCAN+rVV10", "starting_structure": "a measured one from the Crystallography Open Database"}, "values": {"energy_to_exchange_two_nearby_atoms_eV": null}, "ground_state": {"method": "r²SCAN+rVV10", "program": "dft", "energy_above_hull_meV_per_atom": 0, "magnetic_order": "antiferromagnetic"}, "notes_on_the_results": {"notes": ["Its energy isn't settled. Of the 34 atoms over 5.1 Å away, it moves 3 by more than the 0.5 Å that is allowed. The largest such move is Cl's 1.01 Å, so the supercell may be too small for it, or the crystal unstable. In a supercell of 60 atoms that repeats every 11.9 Å, the calculation gave 5.22 eV for the exchange of Cl–Pa (5.28 Å). The cell's net moment changed by 2.00 μB. A lone swap's energy in this crystal may be very different, so nothing here counts as a value. A learned potential (PET-OMat) gave DFT its first guess. Cl–Pa (2.68 Å), Cl–Pa (2.90 Å) and Cl–Pa (5.49 Å) don't count, since on relaxing one of the two atoms goes back to its own site. But the exchange of Cl–Pa (2.90 Å) then leaves another defect, with an atom of Cl 1.9 Å from the nearest Cl site. That takes only about 1.6 eV, on the relaxation's k-points and with no further check, so the crystal may disorder more easily than its swap suggests.", "The remaining notes are on the crystal's structure and ground state.", "The ground state's moments on protactinium are the spins alone, without the orbital moments that spin–orbit coupling brings. The real moments on protactinium, and their order, may be quite different, or they may vanish."]}, "run_times": {"this_property": ["The learned potential PET-OMat, relaxations of a supercell with an antisite pair, 2 runs (60 atoms): 53 s (2 defect positions) and 68 s (4 defect positions) on 16 vCPUs (AMD EPYC).", "r²SCAN+rVV10 relaxation in a fixed cell, 8 runs (60 atoms, 8 k-points, spin-polarised): from 2.4 min (8 steps) to 17 min (46 steps) on 16 vCPUs (AMD EPYC), summing to 55 min.", "r²SCAN+rVV10 single point, 8 runs (spin-polarised): from 27 s (10 atoms, 180 k-points) to 8.1 min (60 atoms, 30 k-points) on 16 vCPUs (AMD EPYC), summing to 20 min.", "r²SCAN+rVV10 single point (10 atoms, 48 k-points, spin-polarised): 23 s on 4 vCPUs (AMD EPYC).", "r²SCAN+rVV10 relaxation in a fixed cell, unconverged (60 atoms, 8 k-points, spin-polarised, 60 steps): 28 min on 16 vCPUs (AMD EPYC).", "Together these used 28 vCPU-hours.", "Its runs, timed or not, include those on the perfect crystal."]}}